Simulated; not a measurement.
{"property": "core-level binding energies and their shifts (XPS)", "molecule": "Hf(OtBu)4", "molecule_name": "tetrakis(tert-butoxo)hafnium", "structure_from": "One conformer of a single free molecule, which r²SCAN+rVV10 in our DFT code relaxed from the learned potential OrbMol's. Some such vapours are largely dimers, and some of these compounds may never have been made.", "series": ["Core levels of compounds of Hf, as free molecules, changing the ligands", "Core levels of the compounds M(OtBu)4, as free molecules, changing the central atom M"], "definition": "A binding energy is the energy that takes one electron out of that atom's core shell, with the other electrons relaxed and the nuclei held, as in the main line of an X-ray photoelectron spectrum (XPS). It counts from the vacuum level. A shift is this line less the other, so that a positive one is a higher binding energy. Its initial-state part is the change in the depth of the shell's Kohn–Sham level without a hole, and its final-state part is the rest, which is negative where the hole is better screened. Satellites, multiplets and vibrations are left out.", "method": "Plane-wave PAW DFT in VASP 6.6.1, in r²SCAN, HSE06, RPBE and PBEsol, all on that one structure, with a cutoff of 450 eV, real-space projectors, Gaussian smearing of 0.05 eV and a cube 20 Å wide, with the Coulomb kernel cut off. The PAW files are Hf_sv_GW, C, O and H. Each energy is the difference of two self-consistent total energies, with and without the hole (ΔSCF). The hole is spherical and has no spin, and the rest of the core is frozen. The runs have no spin. The electron leaves the molecule. With a hole the bands' fillings are held, with few or no empty bands, so VASP's warnings of too few bands and of their order are expected. The energy is minimised until a step gains under 3 meV, or for at most 40 steps (twice, if those still gain over 30), in PBEsol from the ground state's orbitals, and then in each other functional from the last one's. That aims at the state which grows out of the ground state, though where the hole pulls an empty level down, electrons can drift into it. Charges are Bader's, from critic2, and count the hole's own. They're only a rough guide to a shift, since a hole makes its atom's basin swell, and the border between two atoms of one element moves easily.", "scale": "The calculation gives only differences, so each functional is made to match one measured line of each element, which no shift depends on: Hf 4f7/2 at 14.2 eV from the Fermi level in hafnium (as given by the X-Ray Data Booklet), with HSE06 made to match r²SCAN on HfCl4 gas instead; C 1s at 290.84 eV in CH4 gas (as given by Wang and Chong, 2025); O 1s at 539.9 eV in H2O gas (as given by Ozaki et al., 2016). ", "known_errors": "Our lab check was on free molecules. r²SCAN missed 90 measured shifts between two gases or two atoms of one by 0.14 eV on average, or 7% of their mean size (HSE06 by 0.16 eV, RPBE by 0.21 eV and PBEsol by 0.17 eV), and by 0.8 at most, and had the right sign in 86 of the 86 of 0.2 eV or more. That met our own marks. It didn't cover all of this molecule's elements. A transition metal's own line in a compound is less sure: r²SCAN missed 6 measured shifts of Ti, Cr, Fe and Co between gases by 0.45 eV on average, or 18% (HSE06 by 0.30 eV). The scale of Hf is set in a metallic crystal, and carries over to other materials less well. On such scales r²SCAN's binding energies of gases were off from measurements by -0.1 to +0.1 eV for Sn, -1.2 to -0.3 eV for Ti, -1.1 to -0.3 eV for Cr, +0.3 to +0.4 eV for Fe and +0.2 to +0.9 eV for Co (at most 0.3%), and no other element was tested. A distance between such a line and another element's has that error too, and shifts between like compounds should be surer. On the molecules by which we chose the PAW files, r²SCAN's shifts differed on average from those of all-electron PySCF, whose whole core relaxes, by 0.04 eV for Hf (2%; 3 molecules; 0.25 eV in the final-state part alone), 0.05 eV for C (1%; 10 molecules; 0.03 eV in the final-state part alone) and 0.03 eV for O (2%; 8 molecules; 0.05 eV in the final-state part alone). A line also depends on its structure: bonds 0.02 Å shorter moved one molecule's Hf 4f by 0.22 eV.", "lines": [{"line": "Hf 4f7/2", "atom": "Hf1", "which_is": "Hf bonded to 4 O", "atoms_like_it_with_itself": 1, "bond_lengths_ang": {"O": [1.92, 1.92, 1.92, 1.92]}, "binding_energy_eV": {"r²SCAN": 21.07, "HSE06": 21.09, "RPBE": 20.78, "PBEsol": 20.77}, "shifts": [{"from": "free HfCl4's Hf bonded to 4 Cl", "eV": {"r²SCAN": -3.19, "HSE06": -3.18, "RPBE": -3.13, "PBEsol": -3.12}, "initial-state_part_in_r²SCAN_eV": -3.15, "final-state_part_in_r²SCAN_eV": -0.04}], "in_r²SCAN": {"bader_charge_without_and_with_the_hole_e": [2.55, 2.69]}}, {"line": "C 1s", "atom": "C2", "which_is": "C bonded to 3 H and C", "atoms_like_it_with_itself": 12, "bond_lengths_ang": {"H": [1.09, 1.09, 1.09], "C": [1.53]}, "binding_energy_eV": {"r²SCAN": 290.03, "HSE06": 290.05, "RPBE": 289.99, "PBEsol": 290.06}, "shifts": [{"from": "free CH4's C bonded to 4 H", "eV": {"r²SCAN": -0.81, "HSE06": -0.79, "RPBE": -0.85, "PBEsol": -0.78}, "initial-state_part_in_r²SCAN_eV": 0.08, "final-state_part_in_r²SCAN_eV": -0.89}], "in_r²SCAN": {"bader_charge_without_and_with_the_hole_e": [0.02, -1.09]}}, {"line": "C 1s", "atom": "C3", "which_is": "C bonded to O and 3 C", "atoms_like_it_with_itself": 4, "bond_lengths_ang": {"O": [1.41], "C": [1.53, 1.53, 1.53]}, "binding_energy_eV": {"r²SCAN": 291.76, "HSE06": 291.85, "RPBE": 291.65, "PBEsol": 291.85}, "shifts": [{"from": "free CH4's C bonded to 4 H", "eV": {"r²SCAN": 0.92, "HSE06": 1.01, "RPBE": 0.81, "PBEsol": 1.01}, "initial-state_part_in_r²SCAN_eV": 2.16, "final-state_part_in_r²SCAN_eV": -1.24}], "in_r²SCAN": {"bader_charge_without_and_with_the_hole_e": [0.6, -0.49]}}, {"line": "O 1s", "atom": "O4", "which_is": "O bonded to C and Hf", "atoms_like_it_with_itself": 4, "bond_lengths_ang": {"C": [1.41], "Hf": [1.92]}, "binding_energy_eV": {"r²SCAN": 536.22, "HSE06": 536.2, "RPBE": 536.08, "PBEsol": 536.35}, "shifts": [{"from": "free H2O's O bonded to 2 H", "eV": {"r²SCAN": -3.68, "HSE06": -3.7, "RPBE": -3.82, "PBEsol": -3.55}, "initial-state_part_in_r²SCAN_eV": -0.95, "final-state_part_in_r²SCAN_eV": -2.73}], "in_r²SCAN": {"bader_charge_without_and_with_the_hole_e": [-1.25, -0.72], "range_of_the_like_atoms'_initial-state_shifts_from_this_one_eV": [-0.04, 0.02]}}], "agreement_of_the_functionals": {"shifts_whose_sign_they_agree_on": 4, "shifts_whose_sign_they_disagree_on": 0, "their_mean_span": "0.15 eV, or 7% of the shifts' mean size"}, "structure": {"about": "In Å. The atoms with lines are numbered.", "atoms": ["Hf1 0.00 0.00 0.00", "C2 3.65 1.47 1.41", "C3 1.64 -1.46 -2.46", "O4 0.76 -0.85 -1.54", "C -1.77 3.65 -0.92", "C -2.03 2.22 -1.36", "C -1.66 2.02 -2.82", "C -3.49 1.83 -1.11", "O -1.22 1.37 -0.57", "H -2.38 4.35 -1.49", "H -2.01 3.77 0.14", "H -0.72 3.90 -1.06", "H -0.61 2.27 -2.98", "H -2.27 2.65 -3.47", "H -1.81 0.98 -3.11", "H -3.66 0.80 -1.40", "H -4.16 2.47 -1.69", "H -3.73 1.94 -0.05", "C 3.03 -0.86 -2.27", "C 1.66 -2.96 -2.18", "C 1.12 -1.18 -3.87", "H 3.37 -1.02 -1.25", "H 3.75 -1.30 -2.96", "H 3.00 0.22 -2.46", "H 2.32 -3.48 -2.88", "H 2.01 -3.15 -1.17", "H 0.66 -3.37 -2.28", "H 0.11 -1.60 -3.98", "H 1.07 -0.11 -4.05", "H 1.77 -1.63 -4.62", "C 2.20 1.63 1.86", "C 2.03 1.18 3.31", "C 1.74 3.07 1.68", "O 1.40 0.80 1.04", "H 4.32 2.09 2.01", "H 3.96 0.43 1.52", "H 3.75 1.75 0.36", "H 2.33 0.13 3.41", "H 0.98 1.27 3.61", "H 2.64 1.78 3.98", "H 2.33 3.75 2.30", "H 1.84 3.37 0.64", "H 0.69 3.16 1.96", "C -3.23 -1.71 1.56", "C -1.78 -2.13 1.82", "C -1.55 -3.57 1.37", "C -1.43 -1.96 3.29", "O -0.94 -1.29 1.06", "H -3.92 -2.33 2.14", "H -3.37 -0.67 1.85", "H -3.47 -1.82 0.50", "H -2.19 -4.26 1.92", "H -0.51 -3.85 1.53", "H -1.78 -3.67 0.30", "H -2.05 -2.60 3.92", "H -1.58 -0.93 3.60", "H -0.38 -2.22 3.45"]}, "run_times": ["the ground state of a molecule in VASP, in PBEsol and then RPBE and then r²SCAN and then HSE06 (57 atoms): 1,335 s on 16 vCPUs (AMD EPYC).", "a core hole of a molecule in VASP, in PBEsol and then RPBE and then r²SCAN and then HSE06, 4 runs (57 atoms): 657 to 834 s each on 16 vCPUs (AMD EPYC, Intel Xeon)."]}